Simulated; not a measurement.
{"series": "Guests in place of Ni at the Σ11 (113)[1-10] symmetric tilt boundary of NiSi2 (fluorite)", "what_changes": "the guest", "about": "These values are gathered from the members' own records, and the series may have further members that aren't given here. A pair of members is compared in the methods that have both. The methods disagree on it if two put it in opposite orders, each by more than any stated margin, and it's otherwise too close to tell if one is within that margin. Signs are counted likewise. A percentage is null where the mean size is within the margin. Agreement between methods doesn't show that they're right.", "quantities": [{"quantity": "segregation energy, in eV: the guest's lowest form at the boundary less its lowest in the bulk, so negative where it's bound"}, {"quantity": "change in the ideal work of separation, in eV for each guest, when the boundary is parted into two free faces, with the guest in its lowest form on or just under either face", "methods_and_checks": [{"for": ["Al in place of Ni", "Si in place of Ni", "S in place of Ni", "Cl in place of Ni", "Ti in place of Ni", "Cu in place of Ni", "Mo in place of Ni", "Ru in place of Ni", "W in place of Ni"], "about": "r²SCAN relaxations, from a learned potential's search, with the other methods as single points on those structures, scaled to their own lattices. They're at 0 K, with one guest in a small periodic cell. A guest is kept to its named sort of site, in the bulk too, though it may prefer another. In our tests on 6 cases in conducting compounds, twice the area moved the lowest segregation energy by 0.03 eV on average (3% of the mean size, and at most 0.05 eV), and the change in the work of separation by 0.02 eV on average (2% of the mean size, and at most 0.03 eV). Harder searches on other potentials found a form over 0.05 eV lower, in the bulk or at the boundary, in 1 of 20 random cases, and on the faces in 1 of 20. The wider cells were of NiAl, RuAl and TiN, the searches were in those, ZrN and TaN, and neither had a silicide or an antisite. Too few measurements could be compared to pass or fail our changes to cohesion in conducting compounds. r²SCAN had the right sign for 0 of 2 guests that mechanical tests find to strengthen NiAl's boundaries, or for 2 of 2 with the guest left where the cut finds it. No other compound was checked."}, {"for": ["Mn in place of Ni", "Co in place of Ni"], "about": "r²SCAN relaxations, from a learned potential's search, with the other methods as single points on those structures, scaled to their own lattices. They're at 0 K, with one guest in a small periodic cell. A guest is kept to its named sort of site, in the bulk too, though it may prefer another. In our tests on 6 cases in conducting compounds, twice the area moved the lowest segregation energy by 0.03 eV on average (3% of the mean size, and at most 0.05 eV), and the change in the work of separation by 0.02 eV on average (2% of the mean size, and at most 0.03 eV). Harder searches on other potentials found a form over 0.05 eV lower, in the bulk or at the boundary, in 1 of 20 random cases, and on the faces in 1 of 20. The wider cells were of NiAl, RuAl and TiN, the searches were in those, ZrN and TaN, and neither had a silicide or an antisite. Too few measurements could be compared to pass or fail our changes to cohesion in conducting compounds. r²SCAN had the right sign for 0 of 2 guests that mechanical tests find to strengthen NiAl's boundaries, or for 2 of 2 with the guest left where the cut finds it. No other compound was checked."}], "members": [{"member": "Al in place of Ni", "r²SCAN": -1.57, "PBEsol": -1.39, "RPBE": -1.12}, {"member": "Si in place of Ni", "r²SCAN": -1.22, "PBEsol": -1.11, "RPBE": -0.93}, {"member": "S in place of Ni", "note": "A form that counts at the boundary moves three or more of the host's atoms by over 0.6 Å in this narrow cell, so its energy may depend on the coverage. ", "r²SCAN": -2.1, "PBEsol": -1.91, "RPBE": -1.86}, {"member": "Cl in place of Ni", "note": "A form that counts at the boundary moves three or more of the host's atoms by over 0.6 Å in this narrow cell, so its energy may depend on the coverage. ", "r²SCAN": -3.7, "PBEsol": -3.28, "RPBE": -3.44}, {"member": "Ti in place of Ni", "r²SCAN": -0.49, "PBEsol": -0.48, "RPBE": -0.35}, {"member": "Mn in place of Ni", "r²SCAN": 0.23, "PBEsol": 1.18, "RPBE": 0.73}, {"member": "Co in place of Ni", "r²SCAN": 0.09, "PBEsol": 0.08, "RPBE": 0.07}, {"member": "Cu in place of Ni", "r²SCAN": -0.72, "PBEsol": -0.67, "RPBE": -0.64}, {"member": "Mo in place of Ni", "r²SCAN": 0.61, "PBEsol": 0.45, "RPBE": 0.53}, {"member": "Ru in place of Ni", "r²SCAN": 0.84, "PBEsol": 0.89, "RPBE": 0.81}, {"member": "W in place of Ni", "r²SCAN": 0.7, "PBEsol": 0.74, "RPBE": 0.64}], "agreement": {"margin": 0.05, "PBEsol against r²SCAN": {"on_each_member's_sign": {"agree": 11, "disagree": 0}, "on_each_pair's_order": {"agree": 52, "disagree": 3}, "mean_difference": 0.166, "mean_absolute_difference_as_percent_of_the_mean_size": 17.7, "mean_absolute_difference_in_changes_between_members_as_percent_of_their_mean_size": 18.5}, "RPBE against r²SCAN": {"on_each_member's_sign": {"agree": 11, "disagree": 0}, "on_each_pair's_order": {"agree": 53, "disagree": 2}, "mean_difference": 0.161, "mean_absolute_difference_as_percent_of_the_mean_size": 17.5, "mean_absolute_difference_in_changes_between_members_as_percent_of_their_mean_size": 15.0}}}]}